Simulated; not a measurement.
{"material": "amorphous Hf₀.₈La₀.₂O₁.₉ on In₂AsP", "family": "amorphous insulators on silicon, germanium and other cubic channels", "design": {"channel": "In2AsP", "host": "Hf", "guest": "La", "share": 0.2, "nitrogen": 0}, "what": "one cell of amorphous Hf₀.₈La₀.₂O₁.₉", "formula": "Hf24La6O57", "method": "Quenched from the melt with the learned potential PET-MAD, which also gave the vibrations, and relaxed with its cell in r²SCAN (our DFT code). The gap with vibrations is from one snapshot, so its difference from the gap at rest is noisy. A gap is at Γ. It passes over one filled level for every 20 anions, and up to as many empty ones that are spread over fewer than ten atoms. The optical permittivity is from r²SCAN in VASP.", "check_against_measurements": {"summary": "This method failed its check, against internal photoemission from one group on 12 channels and photoemission from seven groups on silicon. Between channels, a change in the insulator's conduction edge over the channel's valence edge was 0.68 eV off (root mean square), where 0.5 was allowed and predicting no change gives 0.70. A change of insulator was 0.69 eV off for electrons, against 0.64, and 0.87 for holes, against 0.92. Without silica, both were about twice as far off as predicting no change. Against internal photoemission, the conduction edges of insulators other than silica lay 0.5 eV too low on silicon, on average, and 0.5 eV too high on germanium. Barriers for holes were 0.7 eV too high on average, and Al₂O₃'s and HfO₂'s on silicon 0.9 to 2.3 eV too high. Nine of the alloy channels weren't compared, SiGe among them. The channel's gap, which the barrier for electrons subtracts, is unchecked, as are the density, the permittivity and the bonds.", "properties": {}}, "caveats": ["By our own rule, a cell is partly crystallised if its cations' strongest Bragg peak is over half a perfect crystal's. Glassy ones have 0.15 to 0.4 of it, and some lie between.", "The hybrid's gaps of these glasses can miss those of real films by about 2 eV either way. Silica's is 9.9 eV against a measured 8.9 (Afanas'ev and Stesmans, 2000)."], "quench_ps": 14.4, "partly_crystallised": false, "density_g_cm3": 8.149, "optical_permittivity_zz": 4.016, "gap_ev": {"r2scan": 4.515, "hse06": 5.625, "dielectric_dependent_pbe0": 6.366, "dielectric_dependent_pbe0_with_vibrations": 6.185}, "cations": {"Hf": {"anions_around": 6.25, "median_bond_angstrom": 2.101}, "La": {"anions_around": 6.5, "median_bond_angstrom": 2.481}}, "largest_force_left_ev_angstrom": 0.022, "structure_from_learned_potential": {"lattice_angstrom": [[10.729, 0.0, 0.0], [0.0, 10.729, 0.0], [0.0, 0.0, 10.729]], "sites_fractional": [["O", 0.218, 0.702, 0.6933], ["O", 0.6434, 0.8319, 0.8943], ["O", 0.3758, 0.0002, 0.9557], ["Hf", 0.6178, 0.5804, 0.648], ["O", 0.1263, 0.2341, 0.0484], ["Hf", 0.3925, 0.7676, 0.6594], ["O", 0.468, 0.6221, 0.3142], ["O", 0.9374, 0.1344, 0.7355], ["O", 0.3197, 0.4655, 0.7886], ["Hf", 0.023, 0.2048, 0.8947], ["O", 0.1062, 0.3362, 0.5931], ["O", 0.9957, 0.797, 0.7994], ["O", 0.6128, 0.1176, 0.3923], ["Hf", 0.4467, 0.5268, 0.9188], ["O", 0.6981, 0.5491, 0.476], ["Hf", 0.2801, 0.0527, 0.7928], ["O", 0.8235, 0.0177, 0.2309], ["O", 0.3067, 0.8339, 0.4982], ["Hf", 0.0974, 0.4628, 0.4337], ["Hf", 0.7898, 0.413, 0.3448], ["O", 0.9647, 0.3159, 0.3971], ["O", 0.2002, 0.154, 0.2685], ["O", 0.1325, 0.6996, 0.0054], ["O", 0.5892, 0.7779, 0.6565], ["O", 0.6215, 0.8582, 0.1366], ["La", 0.0809, 0.5711, 0.8227], ["O", 0.0312, 0.5864, 0.5767], ["Hf", 0.6201, 0.9535, 0.7405], ["O", 0.2849, 0.4381, 0.4972], ["O", 0.5239, 0.4023, 0.608], ["O", 0.4119, 0.0421, 0.2801], ["Hf", 0.5096, 0.1899, 0.9498], ["O", 0.6415, 0.0685, 0.8937], ["Hf", 0.4546, 0.4738, 0.4269], ["O", 0.6197, 0.5544, 0.832], ["O", 0.4097, 0.7144, 0.8554], ["O", 0.4144, 0.1997, 0.7898], ["O", 0.3934, 0.3506, 0.282], ["La", 0.7649, 0.9719, 0.4304], ["O", 0.8802, 0.6075, 0.9311], ["O", 0.9705, 0.8265, 0.5254], ["La", 0.9827, 0.1669, 0.2168], ["Hf", 0.5964, 0.2362, 0.5419], ["La", 0.7748, 0.4359, 0.003], ["O", 0.6632, 0.0862, 0.6223], ["O", 0.9552, 0.0709, 0.5047], ["O", 0.7432, 0.7657, 0.3725], ["Hf", 0.3011, 0.3304, 0.6645], ["Hf", 0.0485, 0.8611, 0.9881], ["O", 0.8023, 0.6421, 0.6762], ["Hf", 0.9866, 0.9588, 0.6851], ["Hf", 0.289, 0.0248, 0.1367], ["Hf", 0.2525, 0.3298, 0.154], ["O", 0.4246, 0.9527, 0.7091], ["O", 0.6013, 0.3474, 0.3707], ["Hf", 0.4822, 0.8187, 0.9998], ["O", 0.9613, 0.3746, 0.8703], ["Hf", 0.7474, 0.004, 0.0618], ["Hf", 0.1422, 0.7437, 0.5309], ["O", 0.8904, 0.1246, 0.0069], ["La", 0.2607, 0.6489, 0.1843], ["Hf", 0.8068, 0.7476, 0.8392], ["Hf", 0.516, 0.1999, 0.2554], ["Hf", 0.8573, 0.6632, 0.4963], ["O", 0.3087, 0.4746, 0.0473], ["O", 0.6228, 0.1514, 0.1133], ["O", 0.8639, 0.8622, 0.9996], ["Hf", 0.9437, 0.2408, 0.5758], ["O", 0.1719, 0.9837, 0.6432], ["La", 0.2795, 0.0511, 0.4533], ["O", 0.7748, 0.3107, 0.5433], ["O", 0.5521, 0.3674, 0.966], ["O", 0.3484, 0.8436, 0.1353], ["O", 0.187, 0.2164, 0.7783], ["Hf", 0.6228, 0.6911, 0.2379], ["O", 0.1142, 0.9533, 0.1366], ["O", 0.3963, 0.2036, 0.5427], ["O", 0.1667, 0.6438, 0.3804], ["O", 0.5056, 0.6456, 0.0685], ["O", 0.3836, 0.1957, 0.0922], ["O", 0.9227, 0.5468, 0.369], ["O", 0.1436, 0.4388, 0.2512], ["O", 0.4499, 0.6165, 0.5657], ["O", 0.829, 0.3257, 0.1874], ["O", 0.8025, 0.9044, 0.7091], ["O", 0.7204, 0.5428, 0.2026], ["O", 0.1091, 0.004, 0.8766]]}, "structure_after_r2scan": {"lattice_angstrom": [[10.633, -0.128, -0.059], [-0.128, 10.76, 0.028], [-0.059, 0.028, 10.74]], "sites_fractional": [["O", 0.22, 0.7045, 0.6948], ["O", 0.6399, 0.8559, 0.9082], ["O", 0.3817, 0.0099, 0.9518], ["Hf", 0.6207, 0.5761, 0.6512], ["O", 0.1411, 0.2118, 0.0502], ["Hf", 0.3986, 0.7639, 0.6628], ["O", 0.467, 0.6206, 0.3157], ["O", 0.9447, 0.1332, 0.7342], ["O", 0.3271, 0.4666, 0.7887], ["Hf", 0.0282, 0.2003, 0.8964], ["O", 0.1055, 0.3415, 0.5979], ["O", 0.99, 0.7955, 0.7995], ["O", 0.5959, 0.1106, 0.3956], ["Hf", 0.4482, 0.5305, 0.9233], ["O", 0.6933, 0.5471, 0.4752], ["Hf", 0.2822, 0.0512, 0.7863], ["O", 0.8166, 0.0154, 0.227], ["O", 0.3152, 0.83, 0.4999], ["Hf", 0.0998, 0.4659, 0.4352], ["Hf", 0.7917, 0.4103, 0.3445], ["O", 0.9671, 0.3165, 0.3971], ["O", 0.2005, 0.1513, 0.2738], ["O", 0.1246, 0.6967, 0.0069], ["O", 0.5972, 0.7749, 0.6751], ["O", 0.6147, 0.8569, 0.1446], ["La", 0.0728, 0.5749, 0.8209], ["O", 0.0327, 0.5889, 0.5764], ["Hf", 0.6223, 0.9629, 0.7442], ["O", 0.2884, 0.4404, 0.4955], ["O", 0.528, 0.4007, 0.6118], ["O", 0.4085, 0.0397, 0.2635], ["Hf", 0.5107, 0.1928, 0.9463], ["O", 0.6512, 0.088, 0.885], ["Hf", 0.4607, 0.473, 0.4273], ["O", 0.6286, 0.5747, 0.8405], ["O", 0.4096, 0.7166, 0.8599], ["O", 0.4193, 0.2011, 0.7831], ["O", 0.3957, 0.35, 0.2818], ["La", 0.7578, 0.9691, 0.4249], ["O", 0.876, 0.608, 0.9283], ["O", 0.9681, 0.8264, 0.5258], ["La", 0.9817, 0.1591, 0.2193], ["Hf", 0.5951, 0.2338, 0.5416], ["La", 0.7797, 0.4342, 0.0071], ["O", 0.6697, 0.0868, 0.6179], ["O", 0.9472, 0.0706, 0.5003], ["O", 0.7428, 0.7625, 0.3724], ["Hf", 0.303, 0.3324, 0.665], ["Hf", 0.0426, 0.8566, 0.9866], ["O", 0.8057, 0.6398, 0.6746], ["Hf", 0.9848, 0.9556, 0.6841], ["Hf", 0.2756, 0.035, 0.1271], ["Hf", 0.2541, 0.3326, 0.1553], ["O", 0.4279, 0.9522, 0.7043], ["O", 0.6034, 0.3415, 0.3716], ["Hf", 0.4743, 0.8237, 0.0063], ["O", 0.9708, 0.3713, 0.8875], ["Hf", 0.7438, 0.9993, 0.0532], ["Hf", 0.1434, 0.7483, 0.5333], ["O", 0.894, 0.1166, 0.0049], ["La", 0.2556, 0.6496, 0.1841], ["Hf", 0.789, 0.7432, 0.8388], ["Hf", 0.5163, 0.1988, 0.2498], ["Hf", 0.857, 0.6618, 0.4947], ["O", 0.3071, 0.4763, 0.0472], ["O", 0.6215, 0.1464, 0.1093], ["O", 0.8577, 0.8534, 0.0006], ["Hf", 0.944, 0.2385, 0.5732], ["O", 0.1713, 0.9791, 0.6357], ["La", 0.295, 0.044, 0.4479], ["O", 0.7769, 0.3128, 0.5439], ["O", 0.555, 0.3728, 0.9608], ["O", 0.3305, 0.8494, 0.1245], ["O", 0.1905, 0.2138, 0.7781], ["Hf", 0.6223, 0.6873, 0.2367], ["O", 0.1009, 0.9547, 0.1361], ["O", 0.3943, 0.2067, 0.5421], ["O", 0.1651, 0.6487, 0.3818], ["O", 0.4988, 0.6495, 0.0738], ["O", 0.3858, 0.205, 0.0901], ["O", 0.9231, 0.547, 0.3689], ["O", 0.1452, 0.4393, 0.2519], ["O", 0.456, 0.6168, 0.5673], ["O", 0.8275, 0.3207, 0.1901], ["O", 0.8006, 0.9047, 0.7159], ["O", 0.7194, 0.5394, 0.2021], ["O", 0.1151, 0.9985, 0.8754]]}, "run_times": ["r²SCAN and HSE06 on the channel's crystal in our DFT code (8 atoms): 118 s on 16 vCPUs (AMD EPYC).", "melt, quench and vibrations of the glass with PET-MAD, 6 runs (87 atoms): 775 to 842 s each on 4 vCPUs (Intel Xeon).", "r²SCAN relaxation of the glass in our DFT code, 6 runs (87 atoms): 113 to 552 s each on 16 vCPUs (AMD EPYC, Intel Xeon).", "levels of the glass in our DFT code, once with HSE06 and twice with dielectric-dependent PBE0, 6 runs (87 atoms): 281 to 565 s each on 16 vCPUs (AMD EPYC).", "melt and quench of the insulator on the channel with PET-MAD, 10 runs (245 atoms): 1,143 to 1,489 s each on 16 vCPUs (AMD EPYC).", "r²SCAN relaxation of the stack in our DFT code, 10 runs (245 atoms): 342 to 859 s each on 16 vCPUs (AMD EPYC, Intel Xeon)."]}